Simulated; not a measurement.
{"formula": "TiPt7", "space_group": "I4/mmm", "property": "Bader charges", "method": {"name": "r²SCAN, with Bader's analysis of the density", "program": "our DFT code", "known_error": "In our tests on over 100 crystals, our DFT code's and VASP's mean charges of an element differed by 0.01 e in the median, and by about 0.3 e at most, in perchlorates, where our DFT code's match a calculation with all the electrons."}, "notes": ["Sites are numbered by element in the order of the structure's list, and are given only where an element's atoms differ by 0.05 e or more.", "A Bader charge is not an oxidation state: in a salt it's usually smaller, and in an alloy it also counts how the atoms share the space.", "Our own script averages the atoms' charges, and gives any maximum of the density on a bond between two like atoms of a non-metal or metalloid to those atoms.", "Electrons between the atoms, as in an electride, count as an atom's unless the density has a maximum there.", "The values leave out spin–orbit coupling."], "values": {"mean_charges_e": {"Ti": 1.71, "Pt": -0.24}, "charges_of_unlike_sites_e": {"Pt1": -0.41, "Pt2": -0.07, "Pt3": -0.29}, "mean_basin_volumes_Å3": {"Ti": 8.5, "Pt": 16.1}}, "structure": {"cell": {"a": 3.929, "c": 15.734}, "sites": [["Ti", "2a", 0, 0, 0], ["Pt", "2b", 0, 0, 0.5], ["Pt", "4e", 0, 0, 0.2544], ["Pt", "8g", 0, 0.5, 0.1201]], "relaxed_in": "r²SCAN", "starting_structure": "a calculated one from the Alexandria database"}, "ground_state": {"method": "r²SCAN", "program": "our DFT code", "energy_above_hull_meV_per_atom": 26, "magnetic_order": "none"}, "run_times": {"this_property": ["Our DFT code, r²SCAN single point with Bader charges (8 atoms, 800 k-points): 21 s on 4 vCPUs (AMD EPYC)."]}}